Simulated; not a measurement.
{"formula": "LaPdBi", "space_group": "F-43m", "property": "the elastic constants, and the bulk, shear and Young's moduli", "method": {"name": "small strains, starting from the crystal as relaxed in revPBE", "program": "our DFT code", "run_in": "revPBE", "as_run": ["Our DFT code strained the relaxed crystal, in revPBE."], "in_general": "The cell is strained slightly along each independent direction, its atoms are relaxed, and the elastic constants are read from the stresses, in the ground state's own method and magnetic order. The moduli are Hill's means for a dense polycrystal at 0 K. They say how a perfect crystal gives at first, and nothing of when it yields or breaks. Our DFT code, VASP or ABINIT gives the forces and stresses, and our own scripts fit the constants to them. Outside our DFT code they also relax the atoms, and they correct VASP's stress for its cutoff."}, "notes": ["Our DFT code strained the relaxed crystal, in revPBE."], "values": {"bulk_modulus_in_GPa": 65, "shear_modulus_in_GPa": 30, "Young's_modulus_in_GPa": 79}, "structure": {"cell": {"a": 7.003}, "sites": [["La", "4a", 0, 0, 0], ["Pd", "4c", 0.25, 0.25, 0.25], ["Bi", "4b", 0.5, 0.5, 0.5]], "relaxed_in": "revPBE", "starting_structure": "a calculated one from the Materials Project"}, "notes_on_the_results": {"notes": ["Elastic constants in GPa (atoms relaxed under strains of about 1%): C₁₁ = 114, C₁₂ = 41.0, C₄₄ = 26.9.", "A polycrystal, by Hill's mean: bulk modulus 65.2 GPa, shear modulus 30.3 GPa, Young's modulus 78.7 GPa, Poisson's ratio 0.30."]}, "run_times": {"this_calculation": ["Our DFT code, revPBE relaxation in a fixed cell for the elastic constants, 2 runs (3 atoms, 15×15×15 k-mesh, 4 steps): 21 to 24 s each on 16 vCPUs (AMD EPYC)."]}}